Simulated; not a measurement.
{"formula": "PdIBr4", "space_group": "P-1", "property": "orbital make-up of the electronic states", "method": {"name": "r²SCAN+rVV10, with Löwdin's projections of the states", "program": "our DFT code", "known_error": "In our tests on 61 crystals, our DFT code and VASP agreed within 0.05 eV on a centre and 1 point on a share nine times in ten, but another choice of orbitals often changes a share by 10 to 60% of itself, and typically moves a centre by 0.1 eV, or by 0.3 for an early metal's d and 0.7 for a metal's p."}, "notes": ["Our DFT code projects the states on free atoms' orbitals, made orthogonal by Löwdin's method, and our own script averages over energy, so counts and shares are approximate.", "A shell's centre is the mean energy of the middle 80% of its filled states, over all its element's atoms, and its marks are the means around their 10% and 90% points. Its count includes its share of the bonds, so a formally empty shell has one too.", "Energies are from the valence-band top, and states are counted down to −12 eV, or −17 for I 5p and Br 4p. A shell may have gaps between its marks, so its centre is a mean and needn't be a level. Weight in a distant band can pull a mark far out, and the centre too.", "The shares of the highest filled and the lowest empty state are means over any states that are degenerate with them. Those within 0.3 eV can differ, since a flatter band nearby can outweigh that state.", "The rest of the states lies in shells that aren't named, such as most elements' outer s, or in no orbital, as between the atoms. Most metals' empty p shells aren't projected on, so their neighbours' counts and shares take in part of that weight.", "These states are calculated without spin–orbit coupling, which would split Br 4p and I 5p.", "The remaining notes are on the crystal's structure and ground state.", "Without a U, the gap in r²SCAN+rVV10 of a compound with moments on an open d shell can be several times too narrow.", "r²SCAN+rVV10 can choose the wrong magnetic order, or give one to a crystal that really has none."], "caution": "The crystal's structure or ground state is in some doubt; see the notes after the results.", "values": {"filled_shells": {"Pd 4d": {"electrons_per_atom": 8.7, "centre_eV": -3.29, "lower_mark_eV": -4.9, "upper_mark_eV": -1.3}, "I 5p": {"electrons_per_atom": 4.8, "centre_eV": -2.23, "lower_mark_eV": -5.3, "upper_mark_eV": -0.7}, "Br 4p": {"electrons_per_atom": 5.2, "centre_eV": -2.75, "lower_mark_eV": -5.0, "upper_mark_eV": -0.9}}, "shares_within_0.3_eV_of_the_valence_band_top_percent": {"Br 4p": 64, "Pd 4d": 28, "I 5p": 7, "the rest": 2}, "shares_within_0.3_eV_of_the_conduction_band_bottom_percent": {"Br 4p": 58, "Pd 4d": 33, "I 5p": 5, "the rest": 3}, "shares_of_the_highest_filled_state_percent": {"Br 4p": 69, "Pd 4d": 28, "I 5p": 1, "the rest": 1}, "shares_of_the_lowest_empty_state_percent": {"Br 4p": 59, "Pd 4d": 35, "I 5p": 2, "the rest": 4}}, "structure": {"cell": {"a": 6.594, "b": 7.207, "c": 9.022, "alpha": 70.22, "beta": 79.82, "gamma": 82.84}, "sites": [["Pd", "2i", 0.2299, 0.4692, 0.1098], ["I", "2i", 0.1981, 0.8912, 0.339], ["Br", "2i", 0.0078, 0.3806, 0.7051], ["Br", "2i", 0.0967, 0.7307, 0.8832], ["Br", "2i", 0.3664, 0.2119, 0.3507], ["Br", "2i", 0.4499, 0.3116, 0.9266]], "relaxed_in": "r²SCAN+rVV10", "starting_structure": "a calculated one from the Alexandria database"}, "ground_state": {"method": "r²SCAN+rVV10", "program": "our DFT code", "energy_above_hull_meV_per_atom": 52, "magnetic_order": "antiferromagnetic", "kind_of_order_is_decided_in_this_method": false}, "notes_on_the_results": {"notes": ["The remaining notes are on the crystal's structure and ground state.", "The crystal's relaxation began in space group C2/c with 12 atoms in the primitive cell, and didn't keep that symmetry.", "The magnetic order is undecided, since the lowest states are too close to rank with confidence."]}, "run_times": {"this_property": ["Our DFT code, r²SCAN+rVV10 single point with density of states (24 atoms, 60 k-points, 270-point k-mesh for the density of states, spin-polarised): 4.8 min on 16 vCPUs (Intel Xeon)."]}}